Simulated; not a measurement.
{"formula": "C24H32N4O6", "space_group": "P-1", "property": "electric field gradients and quadrupole couplings", "method": {"name": "r²SCAN+rVV10", "program": "dft", "known_error": "In our tests on 74 crystals, 83 quadrupole couplings of various elements lay typically 10% from the measured ones, and within 25% four times in five, though small ones can be far off."}, "notes": ["The gradients are for atoms at rest. Vzz is the tensor's principal value of largest size. A coupling is the size of eQVzz/h, for the isotope's tabulated quadrupole moment Q (Stone, IAEA, INDC(NDS)-0833, 2021). A site's number counts its element's sites in the structure's order.", "Our tests had no ²H, and no ¹⁴N in a molecule. Where water or a CH₃, NH₃ or NH₄ group turns, a measured coupling is an average, and can be far smaller.", "The remaining notes are on the crystal's structure and ground state.", "In a crystal of molecules, the gap in r²SCAN+rVV10 was typically 35 to 45% narrower than by G₀W₀ in our tests."], "caution": "Some of these results are doubtful; see the notes after them.", "values": {"sites": {"C1": {"Vzz_1e21_V_per_m2": 2.97, "asymmetry": 0.13}, "C2": {"Vzz_1e21_V_per_m2": -0.59, "asymmetry": 0.63}, "C3": {"Vzz_1e21_V_per_m2": 3.41, "asymmetry": 0.73}, "C4": {"Vzz_1e21_V_per_m2": 3.09, "asymmetry": 0.17}, "C5": {"Vzz_1e21_V_per_m2": 0.57, "asymmetry": 0.19}, "C6": {"Vzz_1e21_V_per_m2": 3.0, "asymmetry": 0.46}, "C7": {"Vzz_1e21_V_per_m2": 3.94, "asymmetry": 0.81}, "C8": {"Vzz_1e21_V_per_m2": 3.27, "asymmetry": 0.36}, "C9": {"Vzz_1e21_V_per_m2": 3.23, "asymmetry": 0.7}, "C10": {"Vzz_1e21_V_per_m2": -0.46, "asymmetry": 0.77}, "C11": {"Vzz_1e21_V_per_m2": 3.05, "asymmetry": 0.13}, "C12": {"Vzz_1e21_V_per_m2": 0.55, "asymmetry": 0.91}, "H1": {"Vzz_1e21_V_per_m2": 3.21, "asymmetry": 0.19, "isotope": "2H", "quadrupole_coupling_size_MHz": 0.222, "highest_NQR_line_MHz": 0.177}, "H2": {"Vzz_1e21_V_per_m2": 2.7, "asymmetry": 0.03, "isotope": "2H", "quadrupole_coupling_size_MHz": 0.187, "highest_NQR_line_MHz": 0.141}, "H3": {"Vzz_1e21_V_per_m2": 2.03, "asymmetry": 0.17, "isotope": "2H", "quadrupole_coupling_size_MHz": 0.14, "highest_NQR_line_MHz": 0.111}, "H4": {"Vzz_1e21_V_per_m2": 2.88, "asymmetry": 0.07, "isotope": "2H", "quadrupole_coupling_size_MHz": 0.199, "highest_NQR_line_MHz": 0.153}, "H5": {"Vzz_1e21_V_per_m2": 2.7, "asymmetry": 0.02, "isotope": "2H", "quadrupole_coupling_size_MHz": 0.187, "highest_NQR_line_MHz": 0.141}, "H6": {"Vzz_1e21_V_per_m2": 2.74, "asymmetry": 0.04, "isotope": "2H", "quadrupole_coupling_size_MHz": 0.19, "highest_NQR_line_MHz": 0.144}, "H7": {"Vzz_1e21_V_per_m2": 2.7, "asymmetry": 0.04, "isotope": "2H", "quadrupole_coupling_size_MHz": 0.187, "highest_NQR_line_MHz": 0.142}, "H8": {"Vzz_1e21_V_per_m2": 2.64, "asymmetry": 0.06, "isotope": "2H", "quadrupole_coupling_size_MHz": 0.182, "highest_NQR_line_MHz": 0.139}, "H9": {"Vzz_1e21_V_per_m2": 2.72, "asymmetry": 0.03, "isotope": "2H", "quadrupole_coupling_size_MHz": 0.188, "highest_NQR_line_MHz": 0.142}, "H10": {"Vzz_1e21_V_per_m2": 2.56, "asymmetry": 0.06, "isotope": "2H", "quadrupole_coupling_size_MHz": 0.177, "highest_NQR_line_MHz": 0.135}, "H11": {"Vzz_1e21_V_per_m2": 2.69, "asymmetry": 0.04, "isotope": "2H", "quadrupole_coupling_size_MHz": 0.186, "highest_NQR_line_MHz": 0.141}, "H12": {"Vzz_1e21_V_per_m2": 2.68, "asymmetry": 0.06, "isotope": "2H", "quadrupole_coupling_size_MHz": 0.185, "highest_NQR_line_MHz": 0.142}, "H13": {"Vzz_1e21_V_per_m2": 2.76, "asymmetry": 0.02, "isotope": "2H", "quadrupole_coupling_size_MHz": 0.191, "highest_NQR_line_MHz": 0.144}, "H14": {"Vzz_1e21_V_per_m2": 2.91, "asymmetry": 0.05, "isotope": "2H", "quadrupole_coupling_size_MHz": 0.201, "highest_NQR_line_MHz": 0.153}, "H15": {"Vzz_1e21_V_per_m2": 2.71, "asymmetry": 0.05, "isotope": "2H", "quadrupole_coupling_size_MHz": 0.187, "highest_NQR_line_MHz": 0.143}, "H16": {"Vzz_1e21_V_per_m2": 2.71, "asymmetry": 0.01, "isotope": "2H", "quadrupole_coupling_size_MHz": 0.187, "highest_NQR_line_MHz": 0.141}, "O1": {"Vzz_1e21_V_per_m2": 12.4, "asymmetry": 0.15, "isotope": "17O", "quadrupole_coupling_size_MHz": 7.66, "highest_NQR_line_MHz": 2.29}, "O2": {"Vzz_1e21_V_per_m2": -14.8, "asymmetry": 0.37, "isotope": "17O", "quadrupole_coupling_size_MHz": 9.16, "highest_NQR_line_MHz": 2.68}, "O3": {"Vzz_1e21_V_per_m2": -14.6, "asymmetry": 0.09, "isotope": "17O", "quadrupole_coupling_size_MHz": 9.03, "highest_NQR_line_MHz": 2.71}, "N1": {"Vzz_1e21_V_per_m2": -8.64, "asymmetry": 0.31, "Vzz_axis": "at 59° to its shortest bond (to C)", "isotope": "14N", "quadrupole_coupling_size_MHz": 4.27, "highest_NQR_line_MHz": 3.54}, "N2": {"Vzz_1e21_V_per_m2": -7.02, "asymmetry": 0.26, "Vzz_axis": "at 88° to the line to its nearest atom, an H", "isotope": "14N", "quadrupole_coupling_size_MHz": 3.47, "highest_NQR_line_MHz": 2.83}}}, "structure": {"cell": {"a": 5.093, "b": 5.142, "c": 20.908, "alpha": 97.24, "beta": 94.67, "gamma": 90.56}, "sites": [["C", "2i", 0.0094, 0.1205, 0.2841], ["C", "2i", 0.036, 0.4227, 0.5281], ["C", "2i", 0.0423, 0.7242, 0.7651], ["C", "2i", 0.2025, 0.7252, 0.455], ["C", "2i", 0.2191, 0.1023, 0.0778], ["C", "2i", 0.2411, 0.1665, 0.3243], ["C", "2i", 0.2588, 0.9339, 0.1314], ["C", "2i", 0.3242, 0.0045, 0.3767], ["C", "2i", 0.3425, 0.5149, 0.264], ["C", "2i", 0.3879, 0.4129, 0.0073], ["C", "2i", 0.4109, 0.3675, 0.3135], ["C", "2i", 0.4498, 0.2761, 0.0673], ["H", "2i", 0.0589, 0.076, 0.607], ["H", "2i", 0.0458, 0.2215, 0.0874], ["H", "2i", 0.0844, 0.6553, 0.1675], ["H", "2i", 0.1283, 0.0363, 0.711], ["H", "2i", 0.1157, 0.5569, 0.5703], ["H", "2i", 0.1603, -0.0298, 0.0336], ["H", "2i", 0.1921, 0.2848, 0.5158], ["H", "2i", 0.2178, 0.7621, 0.7982], ["H", "2i", 0.2113, 0.5301, 0.014], ["H", "2i", 0.2919, 0.8482, 0.4981], ["H", "2i", 0.3353, 0.2668, 0.9652], ["H", "2i", 0.3536, 0.588, 0.4387], ["H", "2i", 0.3747, 0.8432, 0.9382], ["H", "2i", 0.4063, 0.5932, 0.6565], ["H", "2i", 0.4672, 0.6737, 0.2532], ["H", "2i", 0.5037, 0.5783, 0.8902], ["O", "2i", 0.06, 0.7648, 0.13], ["O", "2i", 0.4387, 0.0178, 0.6064], ["O", "2i", 0.4479, 0.9507, 0.1716], ["N", "2i", 0.1203, 0.4702, 0.2255], ["N", "2i", 0.1343, 0.8864, 0.4039]], "relaxed_in": "r²SCAN+rVV10", "starting_structure": "a measured one from the Crystallography Open Database"}, "ground_state": {"method": "r²SCAN+rVV10", "program": "dft", "energy_above_hull_meV_per_atom": 136, "magnetic_order": "none"}, "notes_on_the_results": {"notes": ["By Löwdin's projections, N1's p orbital along the axis of Vzz holds 1.55 electrons, and the two across it 1.16 each on average; N2's p orbital along the axis of Vzz holds 1.59 electrons, and the two across it 1.24 each on average. These counts move charge from anions to cations, so they compare only between sites with like neighbours, and to about 0.03 electron. In our tests such counts followed large changes of a gradient, but not always those of about 10%.", "Where the asymmetry is near 1, Vzz's sign and axis say little."]}, "run_times": {"this_property": ["r²SCAN+rVV10 single point with electric field gradients (66 atoms, 80 k-points): 41 s on 16 vCPUs (Intel Xeon).", "r²SCAN+rVV10 single point (66 atoms, 80 k-points): 28 s on 16 vCPUs (AMD EPYC).", "Together these used 18 vCPU-minutes."]}}